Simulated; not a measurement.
{"formula": "TiOCl", "space_group": "Pmmn", "property": "the elastic constants, and the bulk, shear and Young's moduli", "method": {"name": "small strains, starting from the crystal as relaxed in SCAN", "program": "VASP 6.6.1", "run_in": "SCAN", "as_run": ["VASP strained the relaxed crystal, in SCAN."], "in_general": "The cell is strained slightly along each independent direction, its atoms are relaxed, and the elastic constants are read from the stresses, in the ground state's own method and magnetic order. The moduli are Hill's means for a dense polycrystal at 0 K. They say how a perfect crystal gives at first, and nothing of when it yields or breaks. Our DFT code, VASP or ABINIT gives the forces and stresses, and our own scripts fit the constants to them. Outside our DFT code they also relax the atoms, and they correct VASP's stress for its cutoff."}, "notes": ["VASP strained the relaxed crystal, in SCAN."], "caution": "Some of these results are doubtful; see the notes after them.", "values": {"bulk_modulus_in_GPa": null, "shear_modulus_in_GPa": null, "Young's_modulus_in_GPa": null}, "structure": {"origin_choice": 2, "cell": {"a": 3.376, "b": 3.759, "c": 8.208}, "sites": [["Ti", "2a", 0.25, 0.25, 0.1176], ["O", "2b", 0.25, 0.75, 0.0548], ["Cl", "2b", 0.25, 0.75, 0.6744]], "relaxed_in": "SCAN", "starting_structure": "a measured one from the Crystallography Open Database"}, "notes_on_the_results": {"notes": ["Stiffness: no reliable result. A strained cell lies 0.5 meV per atom lower than it would if its stress were linear in the strain, so the stresses give no reliable elastic constants. That can happen where a strain lets an open shell's orbitals or spins settle into another state, or where the crystal is near an instability.", "A linear fit to the stresses all the same gives, in GPa, C₁₁ = 98.6, C₁₂ = 36.2, C₁₃ = 21.0, C₂₂ = 215, C₂₃ = 20.6, C₃₃ = 24.4, C₄₄ = 5.5, C₅₅ = 12.4, C₆₆ = 49.4 (atoms relaxed under strains of about 1%, x along a and y in the plane of a and b, averaged over magnetic domains). Hill's mean of those gives a bulk modulus of 39.5 GPa and a shear modulus of 21.8 GPa. These numbers may be far off, and don't count as results."]}, "run_times": {"this_calculation": ["The learned potential PET-OMat, finite-difference Hessian to precondition DFT's relaxation, 9 runs (12 atoms): 10 to 12 s each on 4 vCPUs (AMD EPYC), summing to 98 s.", "VASP, SCAN relaxation in a fixed cell for the elastic constants, 9 runs (12 atoms, 945 k-points, spin-polarised): from 72 min (5 steps) to 6.9 h (9 steps) on 32 vCPUs (AMD EPYC), summing to 29 h.", "VASP, SCAN single point for the elastic constants (12 atoms, 945 k-points, spin-polarised): 38 min on 32 vCPUs (AMD EPYC).", "Together these used 945 vCPU-hours."]}}